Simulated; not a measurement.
{"formula": "SrNb6O16", "space_group": "Amm2", "property": "elastic stiffness", "method": {"name": "r²SCAN, from the stresses under small strains with the atoms relaxed, at 0 K", "program": "dft", "known_error": "In our tests of r²SCAN on semiconductors and insulators without moments, the bulk modulus was typically 6% from the measured one (167 crystals), and the shear modulus 4%, mostly too high (57)."}, "notes": ["The remaining notes are on the crystal's structure and ground state.", "The gap in r²SCAN is typically 20 to 30% too narrow, by our tests."], "caution": "Some of these results are doubtful; see the notes after them.", "values": {"bulk_modulus_GPa": null, "shear_modulus_GPa": null, "young_modulus_GPa": null, "poisson_ratio": null, "elastically_stable": null, "elastic_constants_GPa": null, "density_g_per_cm3": 5.04}, "structure": {"cell": {"a": 3.862, "b": 10.361, "c": 14.839}, "sites": [["Sr", "2a", 0, 0, -0.0005], ["Nb", "2b", 0.5, 0, 0.1914], ["Nb", "2b", 0.5, 0, 0.4051], ["Nb", "4e", 0.5, 0.1817, 0.8368], ["Nb", "4e", 0.5, 0.1868, 0.5837], ["O", "2a", 0, 0, 0.1747], ["O", "2a", 0, 0, 0.396], ["O", "2b", 0.5, 0, 0.5417], ["O", "2b", 0.5, 0, 0.8864], ["O", "4d", 0, 0.1716, 0.86], ["O", "4d", 0, 0.186, 0.5861], ["O", "4e", 0.5, 0.1242, 0.2879], ["O", "4e", 0.5, 0.1277, 0.0844], ["O", "4e", 0.5, 0.1483, 0.7145], ["O", "4e", 0.5, 0.1926, 0.4451]], "relaxed_in": "r²SCAN", "starting_structure": "a calculated one from the Materials Project"}, "ground_state": {"method": "r²SCAN", "program": "dft", "energy_above_hull_meV_per_atom": 19, "magnetic_order": "none"}, "notes_on_the_results": {"notes": ["A strain of about 1% moves atoms by up to 0.19 Å, and that cell ends about 3 meV per atom below the relaxed crystal. So the crystal is unstable, or only a small barrier keeps it from a lower structure, and there are no reliable elastic constants. Atoms of the site Nb2, counting that element's sites in the structure's order, move furthest, one of them roughly along a, under the strain ε₂ = −1%, ε₅ = +1.5% (x along a and y in the plane of a and b).", "A linear fit to the stresses all the same gives, in GPa, C₁₁ = 475, C₁₂ = 124, C₁₃ = 84.8, C₂₂ = 258, C₂₃ = 112, C₃₃ = 310, C₄₄ = 48.7, C₅₅ = 46.8, C₆₆ = 50.1 (atoms relaxed under strains of about 1%, x along a and y in the plane of a and b). Hill's mean of those gives a bulk modulus of 183 GPa and a shear modulus of 69.6 GPa. These numbers may be far off, and don't count as results.", "That fit includes the lower structure's stress, so its numbers aren't this crystal's."]}, "run_times": {"this_property": ["r²SCAN relaxation in a fixed cell for the elastic constants, 6 runs (23 atoms, 72 k-points): from 1.9 min to 4.5 min (both of those: 17 steps) on 16 vCPUs (AMD EPYC), summing to 17 min."]}}